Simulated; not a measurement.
{"material": "amorphous SiO₂/largely crystalline HfO₂ with an oxide layer of 75% Te and 25% Dy", "family": "dipole layers between amorphous silica and largely crystalline hafnia", "design": {"dopant": "Te", "codopant": "Dy", "share": 25}, "added_cations_1e14_per_cm2": {"Dy": 1.81, "Te": 5.44}, "method": "Learned potentials made this structure. NEP89 quenched the two films, and PET-MAD relaxed them, and then, with every mass set to 25 u, melted the middle of the stack at 5000 K, held it at 3200 K for 4.5 ps, cooled it to 1400 K in 9 ps and then to 100 K, and relaxed it. r²SCAN in our DFT code at 500 eV (PAW, Γ point, dipole correction) then relaxed it for up to 12 steps, towards 0.12 eV/Å. Atoms tagged 0 stayed where the potentials put them, and those tagged 2 moved as one body. The undoped stacks' and crystalline oxides' values were calculated beforehand in our DFT code, with the same PAW files. A threshold shift is the vacuum step of a blank, which is the same stack with a layer of HfO₂, less this stack's. The learned potential is poor for open 4f shells, so it melted Y in place of Dy, and only the DFT relaxation tells the two apart. There Dy is trivalent, with its 4f electrons held in the core, so their levels are left out of the gap.", "check_against_measurements": "This method missed its check: for six elements, differences between mean shifts were 0.32 V off, where 0.25 was allowed and predicting no change gives 0.44. That supports a large change's direction, and not its size. The other quantities are unchecked. Measured with Dy alone, in other stacks: about −0.25 V from a 1 nm cap, of which an unknown share reached the interface (Van Elshocht et al., Journal of Vacuum Science and Technology B 27, 209, 2009). No measured shift was compared for Te.", "limits": "There is no silicon channel, gate metal or fixed charge, and the layer was put at the interface by hand. The potentials have no explicit long-range electrostatics. PET-MAD's energies favour large dipoles more than r²SCAN's do, so it probably exaggerates differences between layers. The slab's free faces can set its gap. The melt's height is fixed by an assumed volume for each oxide, which the added thickness mostly repeats.", "note": "This is one small glass. Its step scatters from glass to glass by 0.6 to 1.2 V, depending on the layer, so only the mean of many is a prediction. A state's shares are as our DFT code divides it among the atoms, and another division would give other shares.", "caution": "Some of these results are doubtful; see the notes after them.", "zero_of_the_shifts": "The blank only adds HfO₂ to HfO₂, which should shift nothing, yet its vacuum step lies 0.26 ± 0.05 V from that of the stack with no layer, for an unknown cause. So the zero of these shifts is unsure by about that much, and those from the blank were mostly more negative than the measured ones.", "threshold_shift_of_all_cells_V": {"mean": -0.775, "standard_error": 0.076, "cells": 127, "mean_from_the_stack_with_no_layer": -0.503}, "r2SCAN": {"vacuum_step_hafnia_less_silica_eV": -1.818, "slab_gap_eV": 2.786, "highest_filled_state_shares": {"O": 0.79, "Si": 0.04, "Hf": 0.0, "Te": 0.18, "Dy": 0.0}, "lowest_empty_state_shares": {"O": 0.46, "Si": 0.01, "Hf": 0.03, "Te": 0.49, "Dy": 0.01}, "threshold_shift_V": 0.552, "largest_force_left_eV_per_angstrom": 0.261, "dopants": {"Dy": {"effective_coordination_number": 5.43, "oxygen_bond_angstrom": 2.27, "share_of_its_oxygens_on_Si": 0.6, "share_of_its_oxygens_on_Hf": 0.4}, "Te": {"effective_coordination_number": 3.43, "oxygen_bond_angstrom": 1.952, "share_of_its_oxygens_on_Si": 0.37, "share_of_its_oxygens_on_Hf": 0.42}}, "Si_O_Si_bridges": 43, "oxygens_on_one_Si": 11, "O_O_bonds": 0}, "structure_from_the_learned_potentials": {"cell_angstrom": [10.5, 10.5, 30.0], "elements": "O O Si O O O O O O Si Si O Si Si Si O O O Si O O O Si O O O Si Si O O Si O O O Si O Si O O Si O O O O O Si O Si O Si Si O O Si Si Si O O O O O Si O O O O Si Si O O O O Hf O O Hf Hf O O Hf O O O Hf O O O O O O O O O Hf O O O Hf Hf O O Hf O Hf O O Hf O Hf O Hf O O O Hf O Hf Hf O O O O O Hf Hf O Hf Hf Hf Hf O O O O O O Hf O O O O Hf O O Te Te Dy Dy O O O O Te O O O O O O O O O Te O O Te Te", "tags": "01111011100000101111101111100001011011100010001001100011011011101101010121122121111122211211222211222111122221212111122222112112111111221122222211111111111111111111111", "positions_angstrom": [[4.499, 5.243, 8.152], [1.947, 2.63, 9.851], [4.401, 4.335, 12.19], [0.273, 2.596, 18.998], [2.965, 8.623, 12.11], [5.368, 9.921, 7.982], [5.662, 3.802, 17.093], [8.905, 0.578, 10.608], [9.149, 6.542, 10.933], [0.792, 3.009, 8.802], [7.914, 2.068, 6.528], [8.447, 5.785, 8.661], [2.76, 0.124, 5.788], [0.438, 2.083, 6.018], [8.031, 6.89, 9.764], [2.792, 8.955, 5.374], [2.828, 3.68, 12.102], [8.323, 8.507, 9.542], [10.492, 7.365, 11.471], [6.394, 6.65, 9.807], [9.928, 8.898, 11.648], [0.823, 3.657, 5.633], [2.775, 8.143, 10.534], [6.127, 0.894, 9.97], [7.322, 9.178, 11.766], [7.35, 2.803, 10.794], [9.647, 3.083, 13.713], [3.788, 9.513, 8.175], [1.086, 4.467, 8.084], [6.609, 2.054, 5.523], [2.963, 7.455, 6.205], [3.796, 6.966, 10.148], [4.731, 3.863, 5.898], [5.522, 3.23, 12.578], [4.922, 5.933, 9.626], [4.02, 1.155, 5.369], [2.729, 2.261, 11.216], [0.616, 6.596, 12.737], [5.314, 9.287, 13.553], [8.201, 5.135, 7.204], [9.337, 1.757, 5.775], [6.716, 5.608, 6.635], [9.482, 2.67, 12.201], [8.079, 3.522, 7.232], [2.84, 0.066, 7.407], [6.01, 0.874, 8.397], [4.837, 4.735, 10.686], [5.057, 2.26, 6.055], [9.622, 5.495, 6.434], [8.862, 2.222, 10.732], [5.933, 1.989, 11.282], [3.342, 8.028, 7.682], [1.396, 0.926, 5.327], [5.08, 5.308, 6.623], [1.364, 9.781, 15.576], [9.059, 0.211, 14.954], [7.493, 1.018, 7.719], [2.584, 9.615, 14.504], [7.396, 2.534, 19.01], [1.676, 6.366, 6.222], [1.257, 7.584, 10.398], [6.672, 9.979, 13.0], [9.861, 2.904, 9.632], [4.261, 6.503, 5.824], [3.257, 9.472, 9.719], [0.654, 3.512, 14.118], [0.707, 5.04, 6.571], [8.628, 9.488, 10.846], [0.707, 1.94, 7.6], [4.276, 1.954, 10.903], [5.08, 1.998, 7.668], [6.312, 0.956, 12.502], [9.072, 4.71, 23.134], [5.592, 10.284, 20.987], [7.111, 7.222, 15.864], [3.82, 2.123, 24.239], [7.32, 2.124, 24.241], [6.416, 1.696, 15.352], [5.569, 6.072, 24.614], [1.896, 8.923, 19.304], [4.625, 1.868, 18.689], [0.164, 7.727, 18.906], [8.935, 7.495, 20.744], [9.054, 9.018, 19.403], [0.316, 8.846, 22.858], [9.073, 3.268, 24.663], [3.82, 8.845, 22.855], [2.493, 2.699, 17.639], [1.76, 5.169, 16.039], [3.824, 6.124, 22.655], [5.606, 5.01, 20.976], [2.011, 7.564, 20.848], [7.314, 8.844, 22.856], [9.064, 9.958, 23.141], [7.318, 6.126, 22.655], [9.065, 0.824, 24.613], [3.812, 4.702, 19.161], [0.265, 6.38, 20.58], [5.568, 9.962, 23.144], [7.324, 3.595, 22.847], [2.069, 3.265, 24.657], [0.354, 1.144, 20.549], [5.561, 2.344, 20.808], [5.663, 3.722, 19.224], [9.248, 4.926, 20.915], [0.32, 6.126, 22.654], [5.572, 4.712, 23.132], [5.569, 0.827, 24.62], [0.317, 7.369, 24.244], [9.041, 10.2, 21.039], [3.818, 7.37, 24.244], [3.19, 10.4, 18.694], [9.064, 8.514, 24.668], [5.37, 7.409, 20.169], [9.05, 3.676, 19.311], [2.779, 7.158, 18.525], [7.099, 6.46, 20.49], [0.318, 2.122, 24.237], [2.068, 6.07, 24.61], [3.822, 3.594, 22.845], [2.068, 0.823, 24.611], [0.316, 0.875, 22.654], [2.115, 10.195, 20.986], [7.264, 1.141, 20.614], [7.315, 7.369, 24.245], [9.789, 6.354, 16.329], [2.026, 3.733, 19.386], [2.068, 9.957, 23.139], [1.165, 6.597, 17.261], [3.72, 6.348, 20.438], [2.236, 2.195, 20.612], [7.613, 10.435, 18.946], [1.958, 4.997, 21.007], [0.249, 10.217, 19.106], [3.826, 0.875, 22.656], [2.068, 8.513, 24.666], [3.984, 0.917, 20.525], [10.413, 9.846, 14.866], [7.316, 0.875, 22.657], [0.32, 3.595, 22.843], [5.565, 8.516, 24.673], [2.072, 4.709, 23.132], [9.068, 6.072, 24.612], [5.571, 3.27, 24.658], [3.534, 1.177, 17.147], [6.12, 7.761, 17.295], [0.807, 2.989, 16.25], [1.952, 5.273, 13.707], [1.583, 0.748, 16.319], [8.687, 4.296, 14.321], [2.096, 1.028, 12.061], [9.322, 3.744, 17.088], [8.393, 5.152, 16.084], [9.082, 2.215, 20.796], [7.544, 7.775, 18.596], [0.566, 5.186, 18.818], [7.878, 10.102, 14.103], [8.612, 0.178, 16.552], [1.453, 8.553, 16.629], [9.452, 1.782, 14.72], [4.096, 5.419, 13.329], [3.735, 2.601, 15.317], [5.458, 3.362, 15.226], [7.342, 5.068, 19.034], [5.944, 9.646, 16.858], [3.55, 10.227, 12.95], [6.924, 0.809, 17.222]]}, "structure_after_r2SCAN": {"cell_angstrom": [10.5, 10.5, 30.0], "elements": "O O Si O O O O O O Si Si O Si Si Si O O O Si O O O Si O O O Si Si O O Si O O O Si O Si O O Si O O O O O Si O Si O Si Si O O Si Si Si O O O O O Si O O O O Si Si O O O O Hf O O Hf Hf O O Hf O O O Hf O O O O O O O O O Hf O O O Hf Hf O O Hf O Hf O O Hf O Hf O Hf O O O Hf O Hf Hf O O O O O Hf Hf O Hf Hf Hf Hf O O O O O O Hf O O O O Hf O O Te Te Dy Dy O O O O Te O O O O O O O O O Te O O Te Te", "tags": "01111011100000101111101111100001011011100010001001100011011011101101010121122121111122211211222211222111122221212111122222112112111111221122222211111111111111111111111", "positions_angstrom": [[4.499, 5.243, 8.152], [1.938, 2.624, 9.857], [4.476, 4.383, 12.121], [0.408, 2.917, 18.632], [2.911, 8.507, 12.082], [5.368, 9.921, 7.982], [5.912, 4.242, 16.806], [8.936, 0.58, 10.538], [9.11, 6.57, 10.929], [0.792, 3.009, 8.802], [7.914, 2.068, 6.528], [8.447, 5.785, 8.661], [2.76, 0.124, 5.788], [0.438, 2.083, 6.018], [8.034, 6.924, 9.723], [2.792, 8.955, 5.374], [2.894, 3.773, 12.018], [8.371, 8.524, 9.474], [10.484, 7.361, 11.425], [6.39, 6.75, 9.729], [9.96, 8.908, 11.593], [0.823, 3.657, 5.633], [2.739, 8.081, 10.486], [6.141, 0.861, 9.968], [7.357, 9.194, 11.701], [7.377, 2.808, 10.747], [9.74, 3.119, 13.635], [3.788, 9.513, 8.175], [1.086, 4.467, 8.084], [6.609, 2.054, 5.523], [2.963, 7.455, 6.205], [3.769, 6.911, 10.123], [4.731, 3.863, 5.898], [5.559, 3.253, 12.55], [4.955, 5.962, 9.585], [4.02, 1.155, 5.369], [2.795, 2.32, 11.186], [0.628, 6.596, 12.682], [5.412, 9.332, 13.549], [8.201, 5.135, 7.204], [9.337, 1.757, 5.775], [6.716, 5.608, 6.635], [9.522, 2.608, 12.161], [8.079, 3.522, 7.232], [2.84, 0.066, 7.407], [6.01, 0.874, 8.397], [4.995, 4.778, 10.659], [5.057, 2.26, 6.055], [9.622, 5.495, 6.434], [8.884, 2.214, 10.69], [5.974, 1.999, 11.236], [3.342, 8.028, 7.682], [1.396, 0.926, 5.327], [5.08, 5.308, 6.623], [1.562, 10.013, 15.298], [9.269, 0.223, 14.778], [7.493, 1.018, 7.719], [2.87, 9.847, 14.341], [7.557, 2.932, 18.803], [1.676, 6.366, 6.222], [1.22, 7.549, 10.313], [6.755, 10.014, 12.949], [9.86, 2.93, 9.607], [4.261, 6.503, 5.824], [3.259, 9.442, 9.728], [0.744, 3.556, 14.025], [0.707, 5.04, 6.571], [8.667, 9.494, 10.782], [0.707, 1.94, 7.6], [4.338, 2.07, 10.808], [5.08, 1.998, 7.668], [6.347, 0.983, 12.464], [9.221, 5.062, 22.818], [5.744, 10.636, 20.688], [7.163, 7.65, 15.653], [3.97, 2.475, 23.924], [7.47, 2.476, 23.926], [6.408, 1.934, 15.205], [5.719, 6.424, 24.299], [2.058, 9.257, 18.962], [5.024, 2.073, 18.202], [0.302, 8.055, 18.592], [9.082, 7.863, 20.429], [9.201, 9.372, 19.073], [0.466, 9.198, 22.542], [9.222, 3.62, 24.348], [3.969, 9.198, 22.539], [2.689, 2.851, 17.449], [1.835, 5.3, 15.923], [3.974, 6.476, 22.34], [5.76, 5.364, 20.655], [2.151, 7.91, 20.539], [7.464, 9.197, 22.541], [9.214, 10.31, 22.826], [7.468, 6.478, 22.34], [9.215, 1.176, 24.298], [3.953, 4.978, 18.854], [0.403, 6.749, 20.285], [5.717, 10.314, 22.828], [7.474, 3.948, 22.532], [2.219, 3.617, 24.342], [0.513, 1.466, 20.226], [5.629, 2.684, 20.445], [5.839, 4.086, 18.862], [9.383, 5.297, 20.648], [0.47, 6.478, 22.339], [5.722, 5.064, 22.817], [5.718, 1.179, 24.305], [0.466, 7.721, 23.928], [9.222, 10.547, 20.722], [3.968, 7.722, 23.928], [3.417, 10.68, 18.398], [9.214, 8.866, 24.353], [5.479, 7.757, 19.871], [9.203, 4.054, 19.055], [2.912, 7.409, 18.253], [7.234, 6.833, 20.179], [0.468, 2.475, 23.922], [2.218, 6.422, 24.295], [3.972, 3.946, 22.53], [2.218, 1.175, 24.295], [0.466, 1.227, 22.339], [2.247, 10.53, 20.664], [7.403, 1.523, 20.32], [7.464, 7.722, 23.93], [9.945, 6.643, 15.986], [2.172, 4.061, 19.073], [2.218, 10.309, 22.823], [1.28, 6.855, 17.0], [3.852, 6.664, 20.114], [2.394, 2.528, 20.286], [7.74, 10.816, 18.702], [2.106, 5.325, 20.695], [0.412, 10.552, 18.777], [3.976, 1.227, 22.341], [2.218, 8.865, 24.351], [4.152, 1.24, 20.176], [10.648, 9.951, 14.498], [7.465, 1.228, 22.342], [0.47, 3.947, 22.528], [5.715, 8.869, 24.357], [2.222, 5.061, 22.817], [9.218, 6.424, 24.297], [5.72, 3.622, 24.343], [3.783, 1.443, 16.776], [6.197, 8.254, 17.039], [0.867, 3.086, 16.19], [2.033, 5.312, 13.628], [1.675, 0.98, 16.01], [8.791, 4.378, 14.143], [2.24, 1.114, 12.112], [9.375, 4.09, 16.852], [8.532, 5.454, 15.781], [9.276, 2.571, 20.506], [7.629, 8.169, 18.332], [0.655, 5.509, 18.572], [8.019, 10.196, 13.968], [8.857, 0.053, 16.37], [1.64, 8.818, 16.398], [9.515, 1.859, 14.7], [4.202, 5.462, 13.274], [3.915, 3.016, 15.177], [5.649, 3.684, 14.967], [7.518, 5.454, 18.735], [6.118, 10.176, 16.652], [3.7, 10.146, 12.657], [7.317, 1.16, 16.909]]}, "notes_on_the_results": {"known_limit": "Where our DFT code holds a lanthanide's 4f shell in the core, it uses pslibrary's PAW files with an added f projector. That projector was set by agreement with VASP, so a repeat in VASP isn't wholly independent. "}, "run_times": ["melt and quench of 2 cells with the learned potential PET-MAD, 64 runs (167 atoms): 2,079 to 9,464 s each on 4 vCPUs (AMD EPYC, Intel Xeon).", "r²SCAN relaxation in our DFT code, 127 runs (167 atoms): 166 to 764 s each on 16 vCPUs (AMD EPYC, Intel Xeon).", "HSE06 single point in our DFT code, 4 runs (167 atoms): 463 to 773 s each on 16 vCPUs (AMD EPYC)."]}